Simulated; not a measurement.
{"formula": "FeO", "space_group": "P2_1/m", "property": "sound speeds, the Debye temperature, and rough estimates of the thermal conductivity", "method": {"name": "Christoffel's equation for sound, starting from the crystal as relaxed in PBEsol", "program": "dft", "in_general": "The elastic constants, from strained cells in the ground state's own method, give the speeds and the Debye temperature. Cahill's model gives the conductivity of a glass, and Slack's formula a rough one for the crystal, with no scattering calculated and the anharmonicity guessed from Poisson's ratio. In our test on 51 measured crystals, with r²SCAN's elastic constants, Slack's was typically off by a factor of 2.6, either way. The ground state's own program gives the stresses. Our own scripts fit the elastic constants to them, and apply the published formulas.", "caveats": ["The ground state's runs didn't search the filling of the open d or f shell, so a state of lower energy, perhaps with a gap, may have been missed.", "Real wüstite lacks some of its Fe. This is ideal FeO, starting from the slightly rhombohedral cell that was measured at 10 K."]}, "values": {"longitudinal_sound_speed_of_a_polycrystal_in_km/s": null, "shear_sound_speed_of_a_polycrystal_in_km/s": null, "Debye_mean_of_the_sound_speeds_in_km/s": null, "highest_sound_speed_in_any_direction_in_km/s": null, "lowest_sound_speed_in_any_direction_in_km/s": null, "acoustic_impedance_of_a_polycrystal_in_MRayl": null, "Debye_temperature_from_the_elastic_constants_in_K": null, "least_lattice_thermal_conductivity_at_300_K_by_Cahill's_model_in_W/(m_K)": null, "lattice_thermal_conductivity_at_300_K_by_Slack's_formula_in_W/(m_K)": null}, "structure": {"cell": {"a": 2.985, "b": 2.886, "c": 4.333, "beta": 96.42}, "sites": [["Fe", "2e", 0.1993, 0.25, 0.214], ["O", "2e", 0.2845, 0.25, 0.7238]], "relaxed_in": "PBEsol", "starting_structure": "a measured one from the Crystallography Open Database"}, "notes_on_the_results": {"notes": ["Sound, from the elastic constants by the DFT code's PBEsol: there are no speeds to give.", "Elastic constants in GPa (atoms relaxed under strains of about 2%, x along a and y in the plane of a and b): C₁₁ = 283, C₁₂ = 149, C₁₃ = 147, C₂₂ = 258, C₂₃ = 115, C₃₃ = 292, C₄₄ = −11.9, C₅₅ = 66.4, C₆₆ = 58.8, C₁₅ = −11.6, C₂₅ = −32.1, C₃₅ = −5.8, C₄₆ = 36.6.", "The crystal is mechanically unstable, and has no moduli: a strain in the proportions ε₄ = 1, ε₆ = −0.4 lowers its energy."]}, "run_times": {"this_calculation": ["PBEsol relaxation in a fixed cell for the elastic constants, 9 runs (8 atoms, 4,232 k-points, spin-polarised): from 90 s (3 steps) to 6.7 min (6 steps) on 16 vCPUs, summing to 30 min."]}}